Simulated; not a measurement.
{"formula": "Ni5ZnS", "space_group": "P4/mmm", "property": "Bader charges", "method": {"name": "r²SCAN, with Bader's analysis of the density", "program": "our DFT code", "known_error": "In our tests on over 100 crystals, our DFT code's and VASP's mean charges of an element differed by 0.01 e in the median, and by about 0.3 e at most, in perchlorates, where our DFT code's match a calculation with all the electrons."}, "notes": ["Sites are numbered by element in the order of the structure's list, and are given only where an element's atoms differ by 0.05 e or more.", "A Bader charge is not an oxidation state: in a salt it's usually smaller, and in an alloy it also counts how the atoms share the space.", "Our own script averages the atoms' charges, and gives any maximum of the density on a bond between two like atoms of a non-metal or metalloid to those atoms.", "Electrons between the atoms, as in an electride, count as an atom's unless the density has a maximum there."], "values": {"mean_charges_e": {"Ni": 0.07, "Zn": 0.33, "S": -0.71}, "charges_of_unlike_sites_e": {"Ni1": -0.09, "Ni2": 0.12}, "mean_basin_volumes_Å3": {"Ni": 11.0, "Zn": 10.6, "S": 13.1}}, "structure": {"cell": {"a": 3.556, "c": 6.216}, "sites": [["Ni", "1a", 0, 0, 0], ["Ni", "4i", 0, 0.5, 0.2876], ["Zn", "1c", 0.5, 0.5, 0], ["S", "1b", 0, 0, 0.5]], "relaxed_in": "r²SCAN", "starting_structure": "a calculated one from the Alexandria database"}, "ground_state": {"method": "r²SCAN", "program": "our DFT code", "energy_above_hull_meV_per_atom": 59, "magnetic_order": "none"}, "run_times": {"this_property": ["Our DFT code, r²SCAN single point with Bader charges (7 atoms, 1,152 k-points): 30 s on 4 vCPUs (AMD EPYC)."]}}